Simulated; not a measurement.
{"formula": "CuNiRhO4", "space_group": "Imma", "property": "relaxed structure and formation energy", "method": {"name": "r²SCAN+U (U = 3 eV on Cu and 2.4 eV on Ni)", "program": "dft", "known_error": "On oxides, oxysalts and halides of mono- and divalent Cu in our tests, each left out of the fit of its elements' energies, it missed measured formation enthalpies by 0.02 eV per atom on average. Its competing phases and elements may have used any of our builds. Put on one zero, their energies agreed within 0.13 meV per atom in nine of ten, but about one magnetic run in fifty ended in another state."}, "notes": ["A learned potential took the relaxation's first steps, and DFT finished it. No distortion of lower symmetry was looked for, except any that an order of spins or orbitals brings, so the crystal may be unstable against one.", "The hull is built from a list of measured and predicted phases of these elements, in the same method. Most of those were relaxed by a learned potential and then loosely by DFT, which in a few left the potential's cell as it was.", "The energies of the metals with a U, and of O₂, F₂ and Cl₂, each have a shift that is fitted to measured formation enthalpies.", "The states at the Fermi level are averaged over about 0.1 eV.", "A label such as O1 counts that element's sites, in the structure's order.", "The formation energy is relative to Cu's fitted energy, Ni's fitted energy, fcc Rh and O₂'s fitted energy.", "Our list of phases has no other structure of this formula, so none was compared.", "The calculation leaves out spin–orbit coupling, which is strong on Rh, and can change or remove the moments, and with them the order and any gap.", "r²SCAN+U can choose the wrong magnetic order, or give one to a crystal that really has none."], "caution": "Some of these results are doubtful; see the notes after them.", "values": {"formation_energy_eV_per_atom": -0.964, "energy_above_hull_meV_per_atom": 73, "band_gap_eV": 0.0, "states_at_fermi_level_per_eV_per_atom": 0.31, "unenhanced_sommerfeld_coefficient_mJ_per_K2_per_mol_of_atoms": 0.73, "density_g_per_cm3": 6.48, "volume_Å3_per_atom": 10.58, "magnetic_order": "ferrimagnetic", "kind_of_order_is_decided_in_this_method": true, "net_moment_μB_per_formula_unit": 0.0, "dimensions_of_bonding": 3, "is_polar": false, "nearest_neighbours_Å": {"Cu–O": 1.92, "Rh–O": 1.99, "Ni–O": 2.02}, "neighbours": {"Cu": "4 O (2 at 1.92 and 2 at 2.03 Å) [CuO₄ tetrahedron, angles 102 to 111°]", "Ni": "6 O (4 at 2.02 and 2 at 2.07 Å) [NiO₆ octahedron, angles 83 to 97°]", "Rh": "6 O (2 at 1.99 and 4 at 2.00 Å) [RhO₆ octahedron, angles 85 to 95°]", "O1": "1 Cu at 1.92 Å, 1 Rh at 1.99 Å and 2 Ni at 2.02 Å", "O2": "2 Rh at 2.00 Å, 1 Cu at 2.03 Å and 1 Ni at 2.07 Å"}, "shortest_distances_of_other_pairs_Å": {"Ni–Ni": 2.92, "Rh–Rh": 2.95, "Ni–Rh": 2.99, "Cu–Rh": 3.42, "Cu–Ni": 3.43, "Cu–Cu": 3.47}, "lowest_mixture_of_other_formulas": [{"formula": "RhO2", "space_group": "P4_2/mnm", "share_of_atoms": 0.429, "formation_energy_eV_per_atom": -1.055, "structure_is_from": "the Materials Project"}, {"formula": "CuO", "space_group": "C2/c", "share_of_atoms": 0.286, "formation_energy_eV_per_atom": -0.813, "structure_is_from": "the Materials Project"}, {"formula": "NiO", "space_group": "Fm-3m", "share_of_atoms": 0.286, "formation_energy_eV_per_atom": -1.234, "structure_is_from": "the Materials Project"}], "energy_above_that_mixture_meV_per_atom": 73}, "structure": {"cell": {"a": 5.846, "b": 5.906, "c": 8.58}, "sites": [["Cu", "4e", 0, 0.25, 0.6405], ["Ni", "4c", 0.25, 0.25, 0.25], ["Rh", "4a", 0, 0, 0], ["O", "8h", 0, 0.0161, 0.2312], ["O", "8i", 0.2308, 0.25, 0.0092]], "relaxed_in": "r²SCAN+U (U = 3 eV on Cu and 2.4 eV on Ni)", "before_relaxation": {"source": "a calculated one from the Alexandria database", "space_group": "Imma", "cell": {"a": 5.911, "b": 6.044, "c": 8.525}, "sites": [["Cu", "4e", 0, 0.25, 0.637], ["Ni", "4c", 0.25, 0.25, 0.25], ["Rh", "4a", 0, 0, 0], ["O", "8h", 0, 0.0209, 0.2355], ["O", "8i", 0.2301, 0.25, 0.0028]]}}, "notes_on_the_results": {"notes": ["Through its 4 O, Cu shares corners with 6 Ni and 6 Rh. Through its 6 O, Ni shares edges with 2 Ni and 4 Rh, and corners with 6 Cu. Through its 6 O, Rh shares edges with 4 Ni and 2 Rh, and corners with 6 Cu.", "Occupations of the d shells' natural orbitals, out of 1 for each spin, with U = 3 eV on Cu and 2.4 eV on Ni: Cu, majority 1.00 × 2, 0.99 × 3 and minority 0.99 × 2, 0.96 × 2, 0.51; Ni, majority 1.00 × 2, 0.99, 0.97, 0.93 and minority 1.00 × 3, 0.19, 0.16.", "The electrons with a U may settle in several states, and this is the lowest that a search found in this cell.", "The crystal comes out as a metal with its U, which suits insulators: a U favours moments, and an order of charges or orbitals that would open a gap can be missed."]}, "run_times": {"relaxation_and_ground_state": ["The learned potential PET-OMat, first guess at the structure, which DFT may not use (14 atoms): 10 s on 4 vCPUs (Intel Xeon).", "r²SCAN+U single point, 4 runs (14 atoms, spin-polarised): from 40 s to 4.8 min (both of those: 200 k-points, light settings) on 4 vCPUs (AMD EPYC), summing to 15 min.", "r²SCAN+U single point, 3 runs (14 atoms, 200 k-points, spin-polarised, light settings): 21 to 40 s each on 16 vCPUs (AMD EPYC), summing to 82 s.", "r²SCAN+U search for the lowest filling of the orbitals, 2 runs (14 atoms, 16 k-points, spin-polarised, light settings): 12 to 26 s each on 4 vCPUs (AMD EPYC).", "r²SCAN+U single point, 9 runs (14 atoms): from 12 s (48 k-points, spin-polarised, light settings) to 39 s (200 k-points, spin-polarised, light settings) on 4 vCPUs (AMD EPYC), summing to 3.2 min.", "r²SCAN+U single point, 11 runs: from 11 s (14 atoms, 576 k-points) to 62 s (14 atoms, 200 k-points, spin-polarised, light settings) on 16 vCPUs (AMD EPYC), summing to 4.8 min.", "r²SCAN+U relaxation, 2 runs (14 atoms, 7 steps): 16 s (245 k-points) and 28 s (300 k-points, spin-polarised) on 16 vCPUs (AMD EPYC).", "r²SCAN+U single point with band energies, 3 runs (14 atoms, 576 k-points, spin-polarised): from 16 s (bands at 20 k-points) to 31 s (bands at 244 k-points) on 16 vCPUs (AMD EPYC), summing to 65 s.", "Together these used 3.4 vCPU-hours."]}}